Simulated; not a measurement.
{"material": "amorphous Zn₇₀Ga₃₀ oxide", "family": "amorphous oxide semiconductors", "design": {"base": "Zn", "second": "Ga", "second_percent": 30, "third": null, "third_percent": 0, "fourth": null, "fourth_percent": 0}, "nominal_atomic_percent": {"Ga": 13.95, "O": 53.49, "Zn": 32.56}, "method": "One cell of this glass, which learned potentials quenched from the melt and DFT then relaxed. One cell's values scatter about the glass's. Springs kept the hot anions from pairing. So fast a quench leaves more disorder than a real glass has, and the composition may really crystallise or unmix. VASP then calculated the cells in r²SCAN+rVV10 at one k-point, without spin. A cell counts as relaxed if no force is over 0.15 eV/Å. A learned potential proposes how the ions follow a strain or a field, and directions in which it slides are pinned. That can leave one cell's modulus a fifth too high. The moduli are Voigt's averages, an upper bound. Neighbours are counted within 1.32 times the cation's usual distance to its three nearest anions, and their means are over the cations. The mean bond length averages each kind of bond's median. The formation energy is from the elements' crystals and molecules, whose runs had their own cutoff and k-meshes, with no correction. The electrons' responses are plain r²SCAN's. ε∞ is from our DFT code, by perturbation theory on a 3×3×3 mesh, with the cells as VASP had relaxed them. The ions' part of κ is VASP's, with Born charges from a finite field at one k-point. The spectrum is VASP's, of independent electrons on a 3×3×3 mesh, with the empty bands raised by HSE06's shift. Tauc's line is fitted where α is 30,000 to 200,000 per cm, and no gap is given where it ends well below the cells' lowest transitions. The index is at 633 nm, from our DFT code's ε∞, with that spectrum's dispersion.", "check_against_measurements": {"summary": "Against measurements on dense films and bulk glasses of oxides and oxynitrides, this method's mean error, and its root-mean-square error in a change, were: density 1% low and 5% (45 cases); Young's modulus 18% low and 21% (29 cases); index 1% high and 3% (34 cases); dielectric constant κ 3% low and 37% (76 cases); Tauc gap 13% low and 23% (31 cases, and 1 with no value). Over amorphous materials of all sorts, they were 1% high and 2% for 50 bond lengths, and 1% high and 13% for 53 coordination numbers. No formation energy or thermal conductivity was compared. Those cases had ε∞ from VASP's finite field at one k-point, so the index and κ with our DFT code's ε∞ haven't been compared with measurements.", "properties": {"density": {"bar": "met", "least_change_taken_as_resolved": "12%"}, "Young's modulus": {"bar": "missed, with an error in a change of 21% (23% among films), against a bar of 11% and 64% for predicting no change", "least_change_taken_as_resolved": "26%"}, "refractive index": {"bar": "missed, with an error in a change of 4.1% among films, against a bar of 3.5% and 19% for predicting no change", "least_change_taken_as_resolved": "7%"}, "dielectric constant κ": {"bar": "missed, with an error in a change of 37% (45% among films), against a bar of 15% and 90% for predicting no change", "least_change_taken_as_resolved": "57%"}, "mean bond length": {"bar": "missed, with an error in a change of 2.7% among films, against a bar of 2% and 22% for predicting no change", "least_change_taken_as_resolved": "4%"}, "mean coordination number": {"bar": "missed, with an error in a change of 13% (15% among films), against a bar of 10% and 69% for predicting no change", "least_change_taken_as_resolved": "17%"}}}, "atoms_in_the_cell": {"Ga": 14, "O": 54, "Zn": 33}, "density_g_per_cm3": 5.445, "youngs_modulus_gpa": 89.007, "mean_coordination": 4.34, "mean_bond_length_angstrom": 1.967, "formation_energy_ev_per_atom": -1.702, "static_dielectric_constant": 11.78, "refractive_index": 2.038, "bulk_modulus_gpa": 107.345, "shear_modulus_gpa": 32.68, "electronic_dielectric_constant": 3.965, "hse06_gap_between_levels_at_gamma_ev": 2.659, "failures": [], "structure_from_the_learned_potential": {"cubic_cell_side_angstrom": 10.77, "positions_angstrom": {"Ga": [[8.02, 10.681, 8.469], [7.333, 0.779, 2.965], [5.897, 2.283, 8.414], [4.286, 5.826, 3.906], [2.064, 5.24, 6.093], [8.913, 2.587, 8.885], [8.544, 8.241, 10.574], [0.452, 7.673, 8.653], [1.014, 8.158, 0.997], [0.484, 8.843, 5.666], [6.938, 3.675, 3.403], [6.822, 9.46, 5.509], [4.642, 1.702, 2.443], [3.869, 4.822, 9.022]], "O": [[9.387, 0.794, 9.525], [6.123, 3.028, 6.729], [3.194, 6.517, 5.397], [0.158, 3.332, 2.83], [5.59, 5.284, 5.158], [7.162, 2.739, 9.649], [3.313, 4.624, 2.936], [8.251, 6.366, 6.504], [10.135, 8.162, 4.402], [8.086, 3.581, 4.909], [2.608, 4.224, 10.417], [7.671, 9.895, 10.305], [9.624, 8.504, 9.004], [8.515, 4.598, 0.526], [2.166, 9.252, 4.831], [4.74, 6.239, 8.179], [5.787, 0.216, 2.062], [4.74, 2.697, 0.917], [1.62, 7.924, 10.043], [1.057, 1.778, 7.879], [8.918, 10.723, 2.543], [4.44, 7.446, 3.068], [2.765, 3.58, 5.409], [7.044, 0.375, 4.767], [8.718, 4.195, 7.906], [7.895, 2.446, 2.356], [2.313, 9.405, 1.513], [10.414, 3.186, 9.966], [7.693, 7.796, 1.505], [6.129, 0.462, 8.28], [2.278, 4.68, 7.833], [7.853, 9.446, 7.056], [0.136, 1.172, 1.135], [2.881, 1.395, 2.97], [5.224, 8.739, 6.152], [8.683, 1.457, 7.274], [4.185, 2.924, 8.641], [3.18, 9.373, 8.065], [5.112, 5.188, 10.522], [10.556, 5.915, 8.848], [10.023, 8.738, 0.986], [0.507, 1.248, 4.742], [6.339, 5.02, 2.346], [1.432, 7.033, 2.383], [2.429, 0.643, 10.247], [7.552, 6.951, 9.558], [9.176, 5.775, 3.398], [1.068, 7.485, 6.9], [0.247, 10.091, 6.927], [5.506, 2.542, 3.845], [3.428, 0.873, 6.385], [0.325, 5.19, 5.381], [4.867, 8.621, 10.601], [7.326, 8.396, 4.084]], "Zn": [[2.682, 2.597, 7.196], [3.128, 9.256, 10.074], [9.896, 3.288, 1.132], [0.987, 4.477, 9.39], [8.21, 7.744, 7.837], [3.006, 8.269, 6.431], [8.045, 5.892, 1.836], [8.454, 6.968, 4.738], [5.158, 6.75, 6.42], [6.528, 3.854, 0.419], [10.012, 5.414, 6.995], [9.819, 4.044, 4.203], [4.698, 3.358, 5.422], [8.737, 5.343, 9.547], [9.382, 0.009, 0.562], [0.233, 6.446, 3.655], [7.296, 4.621, 6.494], [10.43, 1.271, 3.058], [0.586, 1.408, 9.796], [6.124, 7.879, 2.548], [2.754, 8.379, 3.148], [2.344, 0.51, 4.8], [1.926, 0.006, 7.708], [9.047, 8.813, 2.828], [2.021, 3.25, 3.526], [3.36, 2.308, 10.352], [4.701, 10.366, 7.292], [1.94, 0.489, 1.436], [3.883, 4.669, 1.159], [10.467, 1.134, 6.502], [5.566, 7.006, 9.828], [7.484, 1.884, 5.837], [5.969, 9.996, 0.409]]}}, "structure_relaxed_by_dft": {"cubic_cell_side_angstrom": 10.683, "positions_angstrom": {"Ga": [[9.223, 10.304, 7.902], [7.319, 0.659, 2.82], [5.816, 2.158, 8.363], [4.707, 5.686, 3.601], [2.101, 5.2, 5.992], [8.873, 2.459, 8.799], [8.388, 8.261, 10.526], [0.424, 7.594, 8.662], [1.018, 7.951, 1.079], [0.36, 8.832, 5.598], [6.949, 3.539, 3.355], [6.762, 9.385, 5.391], [4.667, 1.58, 2.387], [3.769, 4.889, 8.971]], "O": [[9.64, 0.727, 9.353], [6.122, 2.792, 6.659], [3.16, 6.567, 5.382], [0.115, 3.33, 2.716], [5.576, 5.195, 5.246], [7.139, 2.566, 9.559], [3.346, 4.544, 2.993], [8.153, 6.295, 6.459], [9.955, 8.084, 4.361], [8.07, 3.454, 4.855], [2.517, 4.113, 10.337], [7.77, 9.986, 10.518], [9.534, 8.595, 8.839], [8.164, 4.641, 0.542], [2.058, 9.186, 4.829], [4.65, 6.324, 8.168], [5.753, 0.057, 1.946], [4.75, 2.617, 0.871], [1.632, 7.708, 10.026], [1.143, 1.913, 7.914], [8.994, 10.632, 2.646], [4.515, 7.411, 3.023], [2.797, 3.531, 5.42], [6.943, 0.374, 4.635], [8.637, 4.111, 7.842], [7.821, 2.38, 2.183], [2.379, 9.149, 1.563], [10.219, 3.204, 10.007], [7.458, 7.79, 1.449], [5.403, 0.426, 8.741], [2.19, 4.802, 7.801], [7.857, 9.449, 6.918], [0.276, 1.02, 1.145], [2.924, 1.298, 2.935], [5.226, 8.702, 6.19], [8.876, 1.453, 7.095], [4.192, 3.057, 8.541], [2.969, 9.203, 8.088], [4.99, 5.186, 10.518], [10.348, 5.904, 8.865], [9.941, 8.507, 0.993], [0.759, 1.511, 4.615], [6.173, 4.984, 2.55], [1.425, 6.793, 2.44], [2.483, 0.563, 10.135], [7.463, 6.979, 9.446], [8.984, 5.67, 3.347], [0.84, 7.495, 6.859], [0.13, 10.208, 6.816], [5.48, 2.471, 3.783], [3.373, 0.81, 6.416], [0.317, 5.115, 5.356], [4.946, 8.646, 0.003], [7.184, 8.322, 3.98]], "Zn": [[2.783, 2.614, 7.174], [3.127, 9.079, 10.111], [9.568, 3.4, 1.186], [0.897, 4.459, 9.337], [7.926, 7.72, 7.723], [2.807, 8.122, 6.508], [7.725, 5.973, 1.86], [8.191, 6.861, 4.66], [5.008, 6.726, 6.34], [6.374, 3.74, 0.325], [9.917, 5.432, 6.961], [9.782, 4.002, 4.183], [4.712, 3.292, 5.364], [8.533, 5.276, 9.456], [9.41, 10.676, 0.571], [0.108, 6.389, 3.667], [7.23, 4.506, 6.434], [10.41, 1.307, 3.005], [0.698, 1.55, 9.899], [5.667, 8.468, 1.938], [2.739, 8.054, 3.311], [2.475, 0.452, 4.739], [1.927, 0.099, 7.822], [8.83, 8.69, 2.777], [1.998, 3.15, 3.546], [3.418, 2.226, 10.18], [4.573, 10.155, 7.318], [2.034, 0.313, 1.447], [3.67, 4.572, 1.165], [0.005, 1.556, 6.336], [5.501, 6.985, 9.833], [7.538, 1.748, 5.771], [5.935, 10.354, 10.431]]}}, "run_times": ["r²SCAN response to a field in our DFT code, 4 runs (99 to 101 atoms): 24 to 27 s each on one H100."]}